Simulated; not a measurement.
{"formula": "Sr3Ca2Bi4", "space_group": "P2_1/c", "property": "electric field gradients and quadrupole couplings", "method": {"name": "r²SCAN+rVV10", "program": "dft", "known_error": "In our tests on 74 crystals, 83 quadrupole couplings of various elements lay typically 10% from the measured ones, and within 25% four times in five, though small ones can be far off."}, "notes": ["The gradients are for atoms at rest. Vzz is the tensor's principal value of largest size. A coupling is the size of eQVzz/h, for the isotope's tabulated quadrupole moment Q (Stone, IAEA, INDC(NDS)-0833, 2021, and for Bi arXiv:2503.19488). A site's number counts its element's sites in the structure's order. The gradients are calculated with harder PAW data than usual, which can change the gradients at elements other than Bi by about a tenth.", "Spin–orbit coupling is left out, which can move the gradients at and beside Bi. In our tests it moved some heavy elements' by next to nothing, and Bi's in Bi₂Se₃ by over half.", "The remaining notes are on the crystal's structure and ground state.", "The ground state's two gaps alone don't show whether spin–orbit coupling has inverted the bands.", "Without spin–orbit coupling, the gap in r²SCAN+rVV10 of a compound of Pb, Bi or Po can be far wider than the real one, as it is in PbTe and Bi₂Te₃."], "caution": "Some of these results are doubtful; see the notes after them.", "structure": {"cell": {"a": 9.176, "b": 8.692, "c": 8.51, "beta": 112.67}, "sites": [["Sr", "2a", 0, 0, 0], ["Sr", "4e", 0.3253, 0.1899, 0.4507], ["Ca", "4e", 0.2774, 0.6481, 0.2765], ["Bi", "4e", 0.0093, 0.1283, 0.6248], ["Bi", "4e", 0.407, 0.5456, 0.6783]], "relaxed_in": "r²SCAN+rVV10", "starting_structure": "a guess, made by putting other elements into another crystal's structure, and relaxing or resizing it with learned potentials"}, "values": {"sites": {"Sr1": {"Vzz_1e21_V_per_m2": -1.66, "asymmetry": 0.86, "isotope": "87Sr", "quadrupole_coupling_size_MHz": 12.3, "highest_NQR_line_MHz": 1.92}, "Sr2": {"Vzz_1e21_V_per_m2": 4.02, "asymmetry": 0.69, "isotope": "87Sr", "quadrupole_coupling_size_MHz": 29.6, "highest_NQR_line_MHz": 4.74}, "Ca": {"Vzz_1e21_V_per_m2": -1.72, "asymmetry": 0.58, "isotope": "43Ca", "quadrupole_coupling_size_MHz": 1.7, "highest_NQR_line_MHz": 0.351}, "Bi1": {"Vzz_1e21_V_per_m2": 105, "asymmetry": 0.11, "Vzz_axis": "towards a neighbouring Bi", "isotope": "209Bi", "quadrupole_coupling_size_MHz": 1074, "highest_NQR_line_MHz": 179}, "Bi2": {"Vzz_1e21_V_per_m2": -9.54, "asymmetry": 0.77, "Vzz_axis": "at 18° to its shortest bond (to Ca)", "isotope": "209Bi", "quadrupole_coupling_size_MHz": 97.3, "highest_NQR_line_MHz": 15.4}}}, "ground_state": {"method": "r²SCAN+rVV10", "program": "dft", "energy_above_hull_meV_per_atom": 5, "magnetic_order": "none"}, "notes_on_the_results": {"notes": ["By Löwdin's projections, Bi1's p orbital along the axis of Vzz holds 0.93 electrons, and the two across it 1.44 each on average; Bi2's p orbital along the axis of Vzz holds 1.38 electrons, and the two across it 1.36 each on average. These counts move charge from anions to cations, so they compare only between sites with like neighbours, and to about 0.03 electron. In our tests such counts followed large changes of a gradient, but not always those of about 10%.", "Where the asymmetry is near 1, Vzz's sign and axis say little."]}, "run_times": {"this_property": ["r²SCAN+rVV10 single point with electric field gradients (18 atoms, 72 k-points, 800 eV cutoff): 41 s on 16 vCPUs (AMD EPYC).", "r²SCAN+rVV10 single point (18 atoms, 72 k-points): 24 s on 16 vCPUs (AMD EPYC).", "Together these used 17 vCPU-minutes."]}}